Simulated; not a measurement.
{"formula": "LaTaON2", "space_group": "Fmmm", "property": "vacancy", "of": {"defect": "N vacancy", "site": ["N", "8g", 0.1901, 0, 0], "charge": 0}, "method": {"name": "r²SCAN supercell, relaxed in a fixed cell", "program": "dft", "known_error": "In 25 pure metals the vacancy's energy was 0.3 eV from the measured one on average and up to 1.1 eV off, and five vacancies other than O's in compounds with a gap were 0.2 to 1.1 eV too low; no alloy or metallic compound was checked, and of magnetic compounds only two oxides, whose O vacancies were 0.3 and 0.9 eV too high."}, "notes": ["It is in a supercell of 80 atoms that repeats every 11.3 Å.", "In the compound the chemical potential of N is at most its element's, and wherever it is lower, the vacancy costs less by as much.", "This functional tends to spread electrons that may really be localised, with a distortion and a deep level, and no starting structure was made to localise a single one.", "Only the neutral defect was calculated, though in a crystal with a gap a charged one may cost less.", "An element's sites are numbered in the order in which the structure lists them.", "The values leave out spin–orbit coupling."], "caution": "Some of these results are doubtful; see the notes after them.", "values": {"formation_energy_with_its_atom_put_in_its_element_eV": 2.23, "the_same_with_no_atom_moved_eV": 3.43, "element_as": "N₂ molecules", "change_of_net_moment_muB": 1.0}, "structure": {"cell": {"a": 7.911, "b": 8.031, "c": 8.268}, "sites": [["La", "8i", 0, 0, 0.2459], ["Ta", "8e", 0.25, 0.25, 0], ["O", "8h", 0, 0.3103, 0], ["N", "8f", 0.25, 0.25, 0.25], ["N", "8g", 0.1901, 0, 0]], "relaxed_in": "r²SCAN", "starting_structure": "a calculated one from the Materials Project"}, "ground_state": {"method": "r²SCAN", "program": "dft", "energy_above_hull_meV_per_atom": 50, "magnetic_order": "none"}, "notes_on_the_results": {"notes": ["Another defect let the crystal relax to a form that is 4 meV per atom lower, so the crystal is unstable at 0 K, and these numbers are for the undistorted form.", "Of the sites that DFT relaxed, the cheapest is N2.", "Relaxing moves the nearest atoms: 2 Ta by 0.18 Å outwards.", "The crystal's gap in r²SCAN is 0.99 eV, and the vacancy leaves 1.0 electrons in it, about 0.7 eV above the valence band, and 2.0 electrons in the conduction band or near it. Electrons or holes crowd the band of so small a cell, and an estimate of that, 0.44 eV, has been taken off the energy. Even so, the vacancy's energy can lie 0.5 eV from a lone one's.", "A learned potential (PET-OMat) finds the crystal itself ready to distort, which may be its own error, so DFT started from the undistorted crystal. Other minima weren't looked for, and one may be lower. Also relaxed: N1, 0.45 eV higher (its largest move is Ta's 0.12 Å and its highest filled level lies about 1.1 eV above the valence band).", "The remaining notes are on the crystal's structure and ground state.", "The crystal's relaxation began in space group C2/m with 10 atoms in the primitive cell, and ended within 0.03 Å of the higher symmetry of space group Fmmm.", "The crystal lies 50 meV per atom above another structure of this formula, one from OQMD in space group P1.", "At its size, the gap in r²SCAN is typically 20 to 40% too narrow, by our tests, and can be under half the real one."]}, "run_times": {"this_property": ["The learned potential PET-OMat, relaxations of a supercell with a vacancy (79 atoms, 2 defect positions): 75 s on 16 vCPUs (Intel Xeon).", "r²SCAN relaxation in a fixed cell, 4 runs (8 k-points): from 34 s (80 atoms, 6 steps) to 64 s (79 atoms, spin-polarised, 6 steps) on 16 vCPUs (AMD EPYC), summing to 3.0 min.", "r²SCAN single point, 7 runs (79 atoms, spin-polarised): from 34 s (8 k-points) to 64 s (16 k-points) on 16 vCPUs (AMD EPYC), summing to 5.0 min.", "r²SCAN single point, 2 runs (10 atoms): 7 s (64 k-points) and 9 s (128 k-points) on 4 vCPUs (AMD EPYC).", "Together these used 2.5 vCPU-hours.", "Its runs, timed or not, include those on the perfect crystal, but not any shared ones behind its element's energy."]}}